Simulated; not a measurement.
{"material": "amorphous Hf₀.₇Ta₀.₃O₁.₃₁N₀.₅₆ on monolayer MoS₂", "family": "amorphous insulators on monolayer channels", "design": {"channel": "MoS2", "host": "Hf", "guest": "Ta", "share": 0.3, "nitrogen": 0.3}, "what": "one cell of amorphous Hf₀.₇Ta₀.₃O₁.₃₁N₀.₅₆", "formula": "Hf26Ta11N21O48", "method": "Quenched from the melt with the learned potential PET-MAD, which also gave the vibrations, and relaxed with its cell in r²SCAN (our DFT code). The gap with vibrations is from one snapshot, so its difference from the gap at rest is noisy. A gap is at Γ. It passes over one filled level for every 20 anions, and up to as many empty ones that are spread over fewer than ten atoms. The optical permittivity is from r²SCAN in VASP.", "check_against_measurements": {"summary": "This method failed its check, against 20 barriers for holes by photoemission on MoS₂ and WS₂ of one or more layers. A change of insulator was 1.31 eV off (root mean square), where 0.5 was allowed and predicting no change gives 1.28. The values were 1.0 eV off, and the worst, one each of TiO₂ and ZnO, 2.5 eV. Three changes of channel on silica were 0.95 eV off, against 0.57. Six conduction edges by internal photoemission were from 0.4 eV too low to 1.4 eV too high. These figures are from before hydrogen was tethered to the anions in the melt. The channel's gap, which the barrier for electrons subtracts, is unchecked, as are the density, the permittivity and the bonds.", "properties": {}}, "caveats": ["By our own rule, a cell is partly crystallised if its cations' strongest Bragg peak is over half a perfect crystal's. Glassy ones have 0.15 to 0.4 of it, and some lie between.", "The hybrid's gaps of these glasses can miss those of real films by about 2 eV either way. Silica's is 9.9 eV against a measured 8.9 (Afanas'ev and Stesmans, 2000)."], "quench_ps": 14.1, "partly_crystallised": false, "density_g_cm3": 9.195, "optical_permittivity_zz": 5.065, "gap_ev": {"r2scan": 3.135, "hse06": 3.708, "dielectric_dependent_pbe0": 4.044, "dielectric_dependent_pbe0_with_vibrations": 4.016}, "cations": {"Hf": {"anions_around": 6.308, "median_bond_angstrom": 2.128}, "Ta": {"anions_around": 5.364, "median_bond_angstrom": 2.004}}, "largest_force_left_ev_angstrom": 0.044, "structure_from_learned_potential": {"lattice_angstrom": [[11.192, 0.0, 0.0], [0.0, 11.192, 0.0], [0.0, 0.0, 11.192]], "sites_fractional": [["O", 0.7199, 0.5672, 0.0588], ["Hf", 0.9062, 0.2921, 0.7846], ["Hf", 0.5422, 0.8894, 0.6209], ["Ta", 0.2864, 0.0284, 0.0356], ["Hf", 0.6942, 0.4864, 0.3422], ["Hf", 0.3967, 0.7605, 0.8905], ["O", 0.4565, 0.6424, 0.2153], ["O", 0.2376, 0.9146, 0.1601], ["O", 0.3221, 0.4283, 0.9142], ["N", 0.3675, 0.9435, 0.6188], ["O", 0.5092, 0.2785, 0.5315], ["O", 0.5116, 0.5058, 0.4157], ["O", 0.7397, 0.3366, 0.4313], ["Ta", 0.478, 0.4208, 0.8466], ["N", 0.5982, 0.8776, 0.4345], ["Ta", 0.7719, 0.0859, 0.2564], ["Hf", 0.4969, 0.7105, 0.3904], ["Ta", 0.5957, 0.6306, 0.708], ["Hf", 0.7276, 0.3857, 0.0664], ["Hf", 0.1565, 0.553, 0.3588], ["O", 0.6265, 0.0738, 0.9277], ["O", 0.6889, 0.2051, 0.1417], ["O", 0.5884, 0.4193, 0.2055], ["N", 0.1262, 0.1096, 0.0848], ["N", 0.9942, 0.8987, 0.0956], ["Hf", 0.2941, 0.7376, 0.2006], ["Hf", 0.8405, 0.809, 0.8031], ["N", 0.8936, 0.9821, 0.3522], ["O", 0.3845, 0.3061, 0.7361], ["Ta", 0.0088, 0.8922, 0.4863], ["N", 0.8737, 0.3802, 0.9492], ["O", 0.9218, 0.1905, 0.2185], ["O", 0.0748, 0.5759, 0.5224], ["O", 0.8789, 0.5113, 0.4171], ["O", 0.9653, 0.262, 0.5051], ["Hf", 0.7655, 0.8245, 0.3521], ["N", 0.469, 0.049, 0.149], ["Hf", 0.1068, 0.2002, 0.5885], ["Hf", 0.3918, 0.13, 0.5991], ["N", 0.5747, 0.3397, 0.9576], ["O", 0.4146, 0.85, 0.2942], ["O", 0.85, 0.728, 0.2175], ["N", 0.8873, 0.7652, 0.4894], ["Ta", 0.0307, 0.9983, 0.9536], ["Hf", 0.6689, 0.2143, 0.5371], ["O", 0.2993, 0.6648, 0.3763], ["N", 0.7734, 0.2051, 0.6926], ["O", 0.7218, 0.594, 0.5815], ["N", 0.7435, 0.6384, 0.8134], ["Hf", 0.0701, 0.0092, 0.2384], ["O", 0.3853, 0.2936, 0.2055], ["O", 0.5348, 0.4661, 0.6816], ["O", 0.3535, 0.1825, 0.9761], ["N", 0.2676, 0.2637, 0.5306], ["O", 0.1381, 0.3406, 0.9918], ["O", 0.0811, 0.4, 0.2994], ["O", 0.1101, 0.5575, 0.8393], ["Hf", 0.9985, 0.2504, 0.0539], ["O", 0.6606, 0.1133, 0.3807], ["Hf", 0.1551, 0.6408, 0.6821], ["Hf", 0.5844, 0.9409, 0.0391], ["O", 0.1197, 0.8061, 0.5958], ["O", 0.0655, 0.0219, 0.592], ["O", 0.8997, 0.4631, 0.7074], ["Hf", 0.5016, 0.2208, 0.0893], ["N", 0.7377, 0.9228, 0.7056], ["O", 0.5244, 0.7678, 0.0414], ["N", 0.566, 0.0826, 0.6531], ["O", 0.1154, 0.8831, 0.3633], ["O", 0.0203, 0.5591, 0.0545], ["O", 0.1092, 0.689, 0.2316], ["Hf", 0.9288, 0.3388, 0.3533], ["Ta", 0.9771, 0.7268, 0.1184], ["Hf", 0.2831, 0.2284, 0.353], ["Ta", 0.5059, 0.9937, 0.3199], ["O", 0.9191, 0.7187, 0.9529], ["N", 0.1968, 0.9811, 0.8964], ["O", 0.2909, 0.5374, 0.6395], ["O", 0.2474, 0.1192, 0.7179], ["N", 0.9382, 0.1437, 0.9225], ["N", 0.5102, 0.5892, 0.8792], ["O", 0.3, 0.4267, 0.388], ["O", 0.258, 0.7638, 0.7743], ["N", 0.4016, 0.0951, 0.4045], ["Hf", 0.42, 0.4731, 0.2546], ["Hf", 0.2092, 0.9328, 0.7045], ["Hf", 0.388, 0.4156, 0.5577], ["Ta", 0.6511, 0.6785, 0.9604], ["N", 0.5416, 0.7848, 0.7761], ["O", 0.5082, 0.7008, 0.5699], ["O", 0.2581, 0.5227, 0.1792], ["O", 0.9864, 0.9107, 0.8136], ["N", 0.689, 0.9486, 0.2046], ["O", 0.2768, 0.689, 0.019], ["Hf", 0.9276, 0.5533, 0.873], ["Hf", 0.1894, 0.5203, 0.0103], ["N", 0.0829, 0.2829, 0.7458], ["O", 0.8183, 0.4141, 0.2208], ["Hf", 0.2374, 0.2653, 0.8433], ["O", 0.4132, 0.9313, 0.9497], ["Ta", 0.8879, 0.5978, 0.5659], ["Ta", 0.6908, 0.072, 0.7677], ["O", 0.9554, 0.6809, 0.7139], ["O", 0.6688, 0.6663, 0.3419], ["O", 0.7256, 0.8394, 0.9558], ["O", 0.136, 0.1378, 0.3477]]}, "structure_after_r2scan": {"lattice_angstrom": [[11.101, 0.19, -0.006], [0.19, 11.46, -0.081], [-0.006, -0.081, 10.924]], "sites_fractional": [["O", 0.7381, 0.5676, 0.0475], ["Hf", 0.9042, 0.2981, 0.7726], ["Hf", 0.5486, 0.8906, 0.6278], ["Ta", 0.2813, 0.031, 0.0367], ["Hf", 0.6914, 0.4989, 0.3827], ["Hf", 0.3945, 0.7548, 0.8978], ["O", 0.4463, 0.6418, 0.2186], ["O", 0.2341, 0.916, 0.1581], ["O", 0.3232, 0.4279, 0.9219], ["N", 0.373, 0.9459, 0.6158], ["O", 0.5103, 0.2817, 0.5234], ["O", 0.5104, 0.513, 0.4259], ["O", 0.7452, 0.3261, 0.4125], ["Ta", 0.4785, 0.4215, 0.8501], ["N", 0.5932, 0.878, 0.4363], ["Ta", 0.7665, 0.0803, 0.2578], ["Hf", 0.4909, 0.7159, 0.3913], ["Ta", 0.5976, 0.6236, 0.7056], ["Hf", 0.7307, 0.3925, 0.0677], ["Hf", 0.1619, 0.5482, 0.3513], ["O", 0.6112, 0.0786, 0.9344], ["O", 0.685, 0.2022, 0.15], ["O", 0.6182, 0.4454, 0.2188], ["N", 0.1261, 0.1144, 0.0878], ["N", 0.9892, 0.9081, 0.0963], ["Hf", 0.2841, 0.746, 0.2074], ["Hf", 0.8396, 0.8105, 0.797], ["N", 0.8835, 0.9776, 0.3693], ["O", 0.3848, 0.3107, 0.7365], ["Ta", 0.0009, 0.8927, 0.4871], ["N", 0.872, 0.3872, 0.9345], ["O", 0.9271, 0.1595, 0.2266], ["O", 0.0756, 0.5732, 0.5207], ["O", 0.8844, 0.5021, 0.404], ["O", 0.9551, 0.2579, 0.5175], ["Hf", 0.7592, 0.8227, 0.3546], ["N", 0.4619, 0.0442, 0.1471], ["Hf", 0.1095, 0.1931, 0.584], ["Hf", 0.392, 0.1286, 0.5907], ["N", 0.5779, 0.3389, 0.9604], ["O", 0.4059, 0.853, 0.2997], ["O", 0.8458, 0.736, 0.2106], ["N", 0.8844, 0.7593, 0.4924], ["Ta", 0.0242, 0.0082, 0.9518], ["Hf", 0.6703, 0.2162, 0.5305], ["O", 0.2898, 0.6681, 0.3827], ["N", 0.7648, 0.2083, 0.694], ["O", 0.7222, 0.5716, 0.5627], ["N", 0.7472, 0.6395, 0.8022], ["Hf", 0.0655, 0.0174, 0.2429], ["O", 0.4079, 0.2967, 0.2044], ["O", 0.5418, 0.4612, 0.6845], ["O", 0.3509, 0.177, 0.9704], ["N", 0.2652, 0.2711, 0.5281], ["O", 0.1343, 0.3439, 0.9959], ["O", 0.0995, 0.3789, 0.3156], ["O", 0.1124, 0.5582, 0.8381], ["Hf", 0.9887, 0.2627, 0.0576], ["O", 0.6499, 0.1054, 0.3843], ["Hf", 0.1581, 0.6478, 0.6844], ["Hf", 0.5801, 0.9346, 0.036], ["O", 0.1197, 0.8062, 0.598], ["O", 0.0659, 0.0189, 0.5935], ["O", 0.9052, 0.4671, 0.6964], ["Hf", 0.5085, 0.2067, 0.0764], ["N", 0.7344, 0.931, 0.7087], ["O", 0.5287, 0.7648, 0.0496], ["N", 0.5646, 0.0868, 0.6505], ["O", 0.111, 0.8847, 0.3624], ["O", 0.0153, 0.5643, 0.0553], ["O", 0.1061, 0.6871, 0.2309], ["Hf", 0.9349, 0.3269, 0.355], ["Ta", 0.9762, 0.7383, 0.1143], ["Hf", 0.2713, 0.2447, 0.346], ["Ta", 0.4975, 0.9941, 0.3208], ["O", 0.922, 0.7234, 0.947], ["N", 0.1907, 0.986, 0.8919], ["O", 0.2988, 0.5442, 0.646], ["O", 0.2486, 0.1208, 0.7113], ["N", 0.9299, 0.1518, 0.9243], ["N", 0.5137, 0.5866, 0.8836], ["O", 0.3105, 0.4315, 0.3879], ["O", 0.2595, 0.7674, 0.7763], ["N", 0.3915, 0.1028, 0.3966], ["Hf", 0.4339, 0.472, 0.2532], ["Hf", 0.212, 0.9342, 0.7006], ["Hf", 0.3863, 0.4131, 0.563], ["Ta", 0.6535, 0.6793, 0.9579], ["N", 0.5439, 0.7758, 0.7837], ["O", 0.5183, 0.7062, 0.5718], ["O", 0.2597, 0.5119, 0.1828], ["O", 0.9748, 0.9156, 0.8163], ["N", 0.6853, 0.9464, 0.2041], ["O", 0.2731, 0.6859, 0.0249], ["Hf", 0.9265, 0.554, 0.8731], ["Hf", 0.1859, 0.5197, 0.0138], ["N", 0.0833, 0.2802, 0.7451], ["O", 0.873, 0.3637, 0.178], ["Hf", 0.2375, 0.2678, 0.844], ["O", 0.4086, 0.9229, 0.949], ["Ta", 0.898, 0.5951, 0.5625], ["Ta", 0.6862, 0.0808, 0.7704], ["O", 0.9589, 0.6792, 0.7115], ["O", 0.6645, 0.6699, 0.3393], ["O", 0.7232, 0.8367, 0.9511], ["O", 0.1329, 0.1404, 0.3627]]}, "run_times": ["r²SCAN and HSE06 on the channel in our DFT code, 2 runs (3 to 12 atoms): 8 to 30 s each on 16 vCPUs (AMD EPYC, Intel Xeon).", "melt, quench and vibrations of the glass with PET-MAD, 6 runs (106 atoms): 1,118 to 2,559 s each on 4 vCPUs (AMD EPYC, Intel Xeon).", "r²SCAN relaxation of the glass in our DFT code, 6 runs (106 atoms): 169 to 480 s each on 16 vCPUs (AMD EPYC).", "levels of the glass in our DFT code, once with HSE06 and twice with dielectric-dependent PBE0, 6 runs (106 atoms): 411 to 628 s each on 16 vCPUs (AMD EPYC).", "melt and quench of the film with PET-MAD, 16 runs (126 atoms): 1,849 to 2,715 s each on 4 vCPUs (AMD EPYC).", "relaxation of the sheet on the film with PET-MAD and D3, 16 runs (162 atoms): 341 to 681 s each on 4 vCPUs (AMD EPYC, Intel Xeon).", "r²SCAN+rVV10 relaxation of the stack in our DFT code, 16 runs (162 atoms): 91 to 191 s each on 16 vCPUs (AMD EPYC)."]}